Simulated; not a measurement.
{"material": "amorphous Si₂₈Sr₂₆Al₂₃Zr₂₃ oxide", "nominal_atomic_percent": {"Al": 8.76, "O": 61.9, "Si": 10.67, "Sr": 9.9, "Zr": 8.76}, "how_its_cells_were_made": "The learned potential PET-MAD-S 1.6 cooled 6 melts of about 100 atoms (starting temperature 3800 to 4400 K) at 84 to 97 K/ps, with its pressure corrected to DFT's, to 45% of their starting temperature, and then to 300 K in a few ps. VASP, in r²SCAN+rVV10 without spin, then relaxed each glass's atoms and volume at 0 K. Springs kept the hot anions from pairing. So fast a quench leaves more disorder than a real glass has, and the composition may really crystallise or unmix.", "cell": "Number 3 of 6. One cell's values scatter about the glass's.", "atoms_in_the_cell": {"Al": 8, "O": 62, "Si": 11, "Sr": 10, "Zr": 9}, "structure": {"method": "A learned potential's quench, last relaxed in r²SCAN+rVV10 by our DFT code.", "cubic_cell_side_angstrom": 11.161, "positions_angstrom": {"Al": [[1.38, 4.51, 0.65], [9.0, 5.43, 6.63], [6.87, 1.3, 2.67], [8.35, 1.87, 7.6], [5.95, 6.01, 0.1], [3.1, 2.74, 5.21], [1.41, 2.36, 9.43], [11.11, 3.02, 6.49]], "O": [[6.9, 10.09, 10.66], [9.0, 6.15, 1.74], [1.56, 5.82, 10.61], [6.91, 1.77, 0.94], [5.64, 8.52, 8.94], [3.89, 3.27, 6.68], [4.5, 6.34, 10.32], [0.83, 3.48, 8.21], [0.71, 9.67, 7.97], [5.68, 6.5, 6.93], [9.41, 9.88, 1.2], [7.0, 4.8, 10.47], [7.52, 2.77, 3.53], [3.33, 7.25, 2.11], [1.21, 6.8, 7.21], [0.17, 0.42, 1.46], [3.3, 2.48, 9.07], [11.05, 10.01, 10.41], [5.25, 0.7, 2.95], [5.16, 6.49, 4.37], [3.2, 0.45, 10.62], [11.12, 4.58, 1.7], [9.63, 9.3, 3.79], [2.04, 9.17, 0.34], [8.09, 0.29, 8.29], [5.51, 1.17, 9.44], [9.42, 0.73, 10.57], [8.16, 0.2, 3.02], [7.45, 8.8, 2.48], [5.52, 3.99, 8.48], [0.46, 10.88, 4.58], [2.29, 5.86, 4.32], [4.08, 3.71, 4.07], [10.1, 1.8, 7.43], [1.38, 3.0, 10.99], [10.67, 4.82, 6.53], [3.43, 10.95, 8.21], [9.94, 2.73, 4.93], [7.77, 2.69, 9.11], [6.27, 8.6, 5.27], [9.13, 7.15, 6.39], [5.7, 5.35, 1.71], [0.34, 8.39, 5.35], [2.75, 8.18, 9.22], [2.87, 4.49, 1.53], [2.7, 1.39, 2.79], [6.92, 7.46, 11.0], [4.69, 8.79, 0.29], [3.16, 5.16, 8.34], [0.88, 0.77, 9.1], [9.76, 10.01, 6.42], [3.34, 10.11, 3.69], [3.67, 1.06, 5.17], [3.84, 8.04, 6.39], [7.93, 4.92, 7.89], [8.2, 4.73, 5.14], [10.47, 6.57, 8.99], [1.38, 2.85, 5.45], [10.5, 6.11, 3.82], [9.34, 9.07, 8.77], [0.23, 7.28, 1.55], [7.56, 2.43, 6.15]], "Si": [[6.0, 8.74, 10.53], [3.93, 3.76, 8.17], [10.57, 6.06, 2.18], [3.97, 0.86, 9.26], [7.07, 4.16, 9.0], [5.2, 7.47, 5.68], [10.36, 10.96, 0.39], [3.75, 0.51, 3.64], [8.59, 9.88, 2.63], [8.39, 3.09, 4.89], [10.59, 9.76, 5.05]], "Sr": [[7.38, 9.29, 7.3], [5.8, 4.35, 5.72], [3.84, 2.3, 0.99], [8.09, 7.07, 3.99], [1.22, 9.41, 2.53], [9.42, 7.78, 10.96], [5.12, 8.86, 2.73], [0.4, 1.93, 3.27], [7.99, 4.04, 1.41], [2.51, 10.12, 6.11]], "Zr": [[4.22, 7.14, 8.35], [1.93, 10.09, 9.73], [0.73, 6.26, 5.24], [10.26, 10.98, 8.52], [2.92, 7.42, 0.19], [10.59, 8.07, 7.56], [0.95, 5.47, 8.67], [7.31, 0.81, 10.31], [3.89, 5.42, 2.97]]}}, "density": {"method": "The volume that VASP's r²SCAN+rVV10 gave after the learned potential's quench.", "known_error": "It was 4% from the measured density (root mean square) in 45 oxide glasses and dense films.", "g_per_cm3": 3.84}, "thermal_conductivity": {"method": "Calculated by the harmonic theory of Allen and Feldman, in r²SCAN+rVV10 without spin, by our plane-wave PAW DFT code. That relaxed the cell's atoms again at its volume, to 0.003 eV/Å, and found its force constants by perturbation theory, at 500 eV and Γ. They were interpolated to 4×4×4 wavevectors, with the long-ranged forces of the Born charges. A mode's diffusivity sums its couplings to the others by the heat flux, and we gave that sum's delta function a Gaussian's standard deviation of 1.2 meV, which is four spacings of the lower half of the modes. The modes have Bose–Einstein statistics, and the structure is frozen at every temperature. Anharmonicity, the long free paths of sound waves, any electrons' heat and a film's interfaces are left out.", "known_error": "It usually reads low, and it failed its check on films. For about 55 bulk oxide glasses at room temperature, it gave a median 0.8 of the measured value, and 0.65 to 1.1 for eight in ten. About a quarter of those were measured as diffusivities, which we multiplied by our own heat capacities. For 19 oxide and nitride films the median was 0.8 too, but that range was 0.5 to 1.6, and it predicted the changes between one laboratory's films no better than assuming none. In–Zn and In–Ga–Zn oxides read 0.45 to 0.75, and no oxide of Hf or Zr could be checked. Other temperatures are nearly unchecked, and the cold values can be much lower still, as Si₃N₄'s was at 100 K.", "at_300_k_w_per_m_k": 0.747, "along_x_y_and_z_at_300_k_w_per_m_k": [0.735, 0.715, 0.792], "by_temperature_w_per_m_k": {"100 K": 0.401, "150 K": 0.54, "200 K": 0.635, "250 K": 0.7, "300 K": 0.747, "400 K": 0.808, "500 K": 0.843, "600 K": 0.864}}, "dielectric_response": {"method": "Perturbation theory in r²SCAN+rVV10 by our DFT code, on a shifted 2×2×2 mesh, with the ions' part from the harmonic modes at Γ. One soft mode can dominate that part in a cell.", "known_error": "These weren't themselves checked against measurements. In 356 oxide cells both constants were a median 2% above those of a method in VASP, whose static constant erred by about 25% against measured oxides. That one was 1.6 to 1.8 times too high for five of nine films with much La or Zr, and only 0.4 to 0.6 of the four highest measured constants, those of Nb₂O₅, SrTa₂O₆, LaLuO₃ and a bismuth borate.", "electronic_dielectric_constant": 3.04, "static_dielectric_constant": 10.4, "mean_born_charges_e": {"Al": 2.76, "O": -1.98, "Si": 3.15, "Sr": 2.5, "Zr": 4.59}}, "run_times": ["r²SCAN+rVV10 relaxation, perturbation theory with a field and Allen–Feldman sums in our DFT code (100 atoms): 453 s on 16 vCPUs (AMD EPYC)."]}